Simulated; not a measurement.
{"formula": "Zr2Ni2InBi", "space_group": "I-42d", "property": "infrared spectrum", "method": {"name": "r²SCAN, from the harmonic vibrations at Γ and the Born charges", "program": "dft", "known_error": "In our tests of r²SCAN on 200 measured infrared and Raman lines of 41 crystals, half of the frequencies were within 1.6% and nine in ten within 7%, soft ones worst, but no intensity was compared with a measurement."}, "notes": ["By symmetry, the optical modes are 2A1 + 4B1, seen in Raman spectra alone; 4B2 + 10E, seen in both Raman and infrared spectra; and 3A2, seen in neither.", "Only a few kinds of bond are examined in naming a mode's motion, so it may also stretch others.", "The lines are at their harmonic, transverse frequencies. Stability away from Γ wasn't calculated. Intensities are areas, averaged over directions and for a mole of the formula as it's written. A relative one has the largest as 100, and is null where symmetry forbids the line. Brackets give the direction of the field that is absorbed. Only the main shares of the kinetic energy are given.", "The values leave out spin–orbit coupling.", "The remaining notes are on the crystal's structure and ground state.", "Without spin–orbit coupling, the gap in r²SCAN of a compound of Pb, Bi or Po can be far wider than the real one, as it is in PbTe and Bi₂Te₃."], "structure": {"cell": {"a": 6.171, "c": 12.371}, "sites": [["Zr", "8c", 0, 0, 0.2443], ["Ni", "8d", 0.2502, 0.25, 0.125], ["In", "4a", 0, 0, 0], ["Bi", "4b", 0, 0, 0.5]], "relaxed_in": "r²SCAN", "starting_structure": "a calculated one from the Open Quantum Materials Database"}, "values": {"infrared_active_lines": 14, "strongest_line_cm-1": 218, "its_intensity_km_per_mol": 1027, "total_intensity_km_per_mol": 1832, "highest_polar_longitudinal_frequency_cm-1": 244, "lines": [{"frequency_cm-1": 81, "symmetry": "B1", "relative_intensity": null, "raman_active": true, "kinetic_energy": "Bi 58%, Zr 28%"}, {"frequency_cm-1": 83, "symmetry": "E (⊥ c)", "relative_intensity": 0, "raman_active": true, "kinetic_energy": "Bi 69%, Zr 22%"}, {"frequency_cm-1": 89, "symmetry": "E (⊥ c)", "relative_intensity": 0, "raman_active": true, "kinetic_energy": "Bi 39%, Zr 30%, In 28%"}, {"frequency_cm-1": 97, "symmetry": "E (⊥ c)", "relative_intensity": 0, "raman_active": true, "kinetic_energy": "In 60%, Zr 31%"}, {"frequency_cm-1": 116, "symmetry": "B2 (∥ c)", "relative_intensity": 0, "raman_active": true, "kinetic_energy": "Bi 54%, In 29%"}, {"frequency_cm-1": 123, "symmetry": "B1", "relative_intensity": null, "raman_active": true, "kinetic_energy": "In 54%, Bi 29%"}, {"frequency_cm-1": 163, "symmetry": "E (⊥ c)", "relative_intensity": 1, "raman_active": true, "kinetic_energy": "Ni 52%, Zr 39%"}, {"frequency_cm-1": 169, "symmetry": "E (⊥ c)", "relative_intensity": 0, "raman_active": true, "kinetic_energy": "Ni 57%, Zr 40%"}, {"frequency_cm-1": 173, "symmetry": "A2", "relative_intensity": null, "raman_active": false, "kinetic_energy": "Zr 96%"}, {"frequency_cm-1": 174, "symmetry": "A1", "relative_intensity": null, "raman_active": true, "kinetic_energy": "Zr 97%"}, {"frequency_cm-1": 180, "symmetry": "E (⊥ c)", "relative_intensity": 0, "raman_active": true, "kinetic_energy": "Zr 40%, In 33%, Bi 17%"}, {"frequency_cm-1": 183, "symmetry": "B2 (∥ c)", "relative_intensity": 0, "raman_active": true, "kinetic_energy": "In 41%, Zr 35%"}, {"frequency_cm-1": 195, "symmetry": "A1", "relative_intensity": null, "raman_active": true, "kinetic_energy": "Ni 97%", "motion": "stretches Ni–Bi"}, {"frequency_cm-1": 195, "symmetry": "A2", "relative_intensity": null, "raman_active": false, "kinetic_energy": "Ni 97%", "motion": "stretches Ni–Bi"}, {"frequency_cm-1": 203, "symmetry": "B1", "relative_intensity": null, "raman_active": true, "kinetic_energy": "Zr 44%, Ni 31%"}, {"frequency_cm-1": 207, "symmetry": "E (⊥ c)", "relative_intensity": 11, "raman_active": true, "kinetic_energy": "Zr 63%"}, {"frequency_cm-1": 211, "symmetry": "E (⊥ c)", "relative_intensity": 0, "raman_active": true, "kinetic_energy": "Ni 40%, Zr 33%, In 23%"}, {"frequency_cm-1": 213, "symmetry": "E (⊥ c)", "relative_intensity": 7, "raman_active": true, "kinetic_energy": "Ni 44%, Zr 35%", "motion": "stretches Ni–Bi"}, {"frequency_cm-1": 213, "symmetry": "B2 (∥ c)", "relative_intensity": 34, "raman_active": true, "kinetic_energy": "Ni 82%"}, {"frequency_cm-1": 218, "symmetry": "E (⊥ c)", "relative_intensity": 100, "raman_active": true, "kinetic_energy": "Ni 58%, Zr 37%"}, {"frequency_cm-1": 218, "symmetry": "A2", "relative_intensity": null, "raman_active": false, "kinetic_energy": "Ni 99%"}, {"frequency_cm-1": 219, "symmetry": "B2 (∥ c)", "relative_intensity": 25, "raman_active": true, "kinetic_energy": "Ni 74%, Zr 19%", "motion": "stretches Ni–Bi"}, {"frequency_cm-1": 221, "symmetry": "B1", "relative_intensity": null, "raman_active": true, "kinetic_energy": "Ni 60%, In 22%, Zr 18%"}]}, "ground_state": {"method": "r²SCAN", "program": "dft", "energy_above_hull_meV_per_atom": 0, "magnetic_order": "none"}, "notes_on_the_results": {"notes": ["The Born charges, as means over directions and each element's atoms, are 2.68 for Zr, −3.64 for Ni, 0.79 for In and 1.12 for Bi. A line's dipole needn't follow from the mean Born charges, since their principal values run from 2.21 to 3.18 for Zr."]}, "run_times": {"this_property": ["r²SCAN DFPT Γ-point phonons, permittivity and Born charges with their ground state (12 atoms, 144 k-points, further k-points of its own for the field's response): 3.0 min on 16 vCPUs (Intel Xeon)."]}}